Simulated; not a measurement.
{"series": "Zn in conducting nitrides, on a metal's site", "what_changes": "the host", "about": "These values are gathered from the members' own records, and the series may have further members that aren't given here. A pair of members is compared in the methods that have both. The methods disagree on it if two put it in opposite orders, each by more than any stated margin, and it's otherwise too close to tell if one is within that margin. Signs are counted likewise. A percentage is null where the mean size is within the margin. Agreement between methods doesn't show that they're right.", "quantities": [{"quantity": "the solution energy from the guest's element, with the replaced atom going to its own pure element, in eV", "methods_and_checks": ["Calculated in the DFT code at 0 K, at r²SCAN's structures, which began from a learned potential's search. The other methods are single points. These solution energies haven't been checked against measurements."], "members": [{"member": "TiN (Ti site)", "r²SCAN": 3.95, "PBEsol": 4.24, "RPBE": 3.89, "optB86b-vdW": 4.16}, {"member": "Ti₂AlN (Al site)", "r²SCAN": 0.58, "PBEsol": 0.51, "RPBE": 0.5, "optB86b-vdW": 0.52}, {"member": "Ti₂AlN (Ti site)", "r²SCAN": 2.98, "PBEsol": 3.02, "RPBE": 2.79, "optB86b-vdW": 2.95}, {"member": "Ti₂N (Ti site)", "r²SCAN": 3.21, "PBEsol": 3.22, "RPBE": 3.03, "optB86b-vdW": 3.17}, {"member": "ordered TiAlN₂ (Al site)", "r²SCAN": 2.3, "PBEsol": 2.48, "RPBE": 2.3, "optB86b-vdW": 2.48}, {"member": "ordered TiAlN₂ (Ti site)", "r²SCAN": 3.33, "PBEsol": 3.62, "RPBE": 3.3, "optB86b-vdW": 3.54}, {"member": "ordered Ti₂CN (Ti site)", "r²SCAN": 4.7, "PBEsol": 4.92, "RPBE": 4.59, "optB86b-vdW": 4.83}, {"member": "V₂N (V site)", "r²SCAN": 2.66, "PBEsol": 2.73, "RPBE": 2.58, "optB86b-vdW": 2.68}, {"member": "hexagonal VN (V site)", "r²SCAN": 4.77, "PBEsol": 4.86, "RPBE": 4.59, "optB86b-vdW": 4.8}, {"member": "ZrN (Zr site)", "r²SCAN": 3.7, "PBEsol": 4.07, "RPBE": 3.64, "optB86b-vdW": 3.94}, {"member": "Nb₂N (Nb site)", "r²SCAN": 2.27, "PBEsol": 2.37, "RPBE": 2.18, "optB86b-vdW": 2.32}, {"member": "Nb₄N₃ (Nb site)", "r²SCAN": 2.17, "PBEsol": 2.44, "RPBE": 2.12, "optB86b-vdW": 2.3}, {"member": "hexagonal NbN (Nb site)", "r²SCAN": 4.18, "PBEsol": 4.06, "RPBE": 3.86, "optB86b-vdW": 4.06}, {"member": "orthorhombic MoN (Mo site)", "note": "Its own record lists a doubt.", "r²SCAN": 1.53, "PBEsol": 1.54, "RPBE": 1.43, "optB86b-vdW": 1.54}, {"member": "tetragonal Mo₂N (Mo site)", "note": "Its own record lists a doubt.", "PBEsol": 0.59, "RPBE": 0.35, "optB86b-vdW": 0.5}, {"member": "HfN (Hf site)", "r²SCAN": 3.16, "PBEsol": 3.59, "RPBE": 3.11, "optB86b-vdW": 3.44}, {"member": "Ta₂N (Ta site)", "r²SCAN": 2.3, "PBEsol": 2.38, "RPBE": 2.18, "optB86b-vdW": 2.32}, {"member": "Ta₄N₅ (Ta site)", "r²SCAN": 2.59, "PBEsol": 3.29, "RPBE": 2.79, "optB86b-vdW": 3.09}, {"member": "Ta₅N₆ (Ta site)", "note": "Its own record lists a doubt.", "r²SCAN": 1.13, "PBEsol": 1.73, "RPBE": 1.35, "optB86b-vdW": 1.58}, {"member": "ordered Ta₄N₃ (Ta site)", "note": "Its own record lists a doubt.", "r²SCAN": 1.66, "PBEsol": 2.02, "RPBE": 1.62, "optB86b-vdW": 1.85}, {"member": "ordered TiTaN₂ (Ta site)", "r²SCAN": 1.75, "PBEsol": 2.5, "RPBE": 2.02, "optB86b-vdW": 2.3}, {"member": "ordered TiTaN₂ (Ti site)", "r²SCAN": 3.33, "PBEsol": 3.78, "RPBE": 3.38, "optB86b-vdW": 3.67}, {"member": "ε-TaN (Ta site)", "note": "Its own record lists a doubt.", "r²SCAN": 3.14, "PBEsol": 3.04, "RPBE": 2.91, "optB86b-vdW": 3.03}, {"member": "θ-TaN (Ta site)", "r²SCAN": 4.25, "PBEsol": 4.1, "RPBE": 3.83, "optB86b-vdW": 4.07}, {"member": "NbO-type WN (W site)", "r²SCAN": 2.7, "PBEsol": 2.85, "RPBE": 2.68, "optB86b-vdW": 2.77}, {"member": "tetragonal W₂N (W site)", "note": "Its own record lists a doubt.", "r²SCAN": 0.29, "PBEsol": 0.42, "RPBE": 0.25, "optB86b-vdW": 0.39}]}, {"quantity": "the migration barrier of the guest and a vacancy as a pair, along the easiest direction, in eV"}, {"quantity": "the activation energy at a fixed concentration of vacancies, in eV"}, {"quantity": "the binding energy of the lowest pair of the guest and a vacancy, positive where they attract, in eV"}]}